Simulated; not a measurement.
{"formula": "MgCo4(P2O7)4", "space_group": "P1", "property": "electric field gradients and quadrupole couplings", "method": {"name": "r²SCAN+U (U = 2.3 eV on Co)", "program": "dft", "known_error": "In our tests on 74 crystals, none a known magnet or with a U, 83 quadrupole couplings lay typically 10% from the measured ones, but small ones can be far off, and in four salts with nearly degenerate d orbitals Fe's Mössbauer splittings were mostly 1.6 to 3 times too large."}, "notes": ["The gradients are for atoms at rest. Vzz is the tensor's principal value of largest size. A coupling is the size of eQVzz/h, for the isotope's tabulated quadrupole moment Q (Stone, IAEA, INDC(NDS)-0833, 2021). A site's number counts its element's sites in the structure's order.", "The gradients are those of the magnetic state, whose order, uneven filling of the orbitals or slight distortion can give a site a gradient or an asymmetry that the structure's symmetry forbids. Where it makes a site's atoms differ, the largest is given. An NQR line leaves out the hyperfine field of that order, which would split it.", "The remaining notes are on the crystal's structure and ground state.", "In our tests on oxides, the gap in r²SCAN with a U missed measured ones by 0.5 eV on average, and was about as often too wide as too narrow.", "r²SCAN+U can choose the wrong magnetic order, or give one to a crystal that really has none."], "caution": "Some of these results are doubtful; see the notes after them.", "structure": {"cell": {"a": 6.72, "b": 7.9, "c": 9.282, "alpha": 90.02, "beta": 108.95, "gamma": 90.52}, "sites": [["Mg", "1a", -0.0022, -0.0059, -0.0009], ["Co", "1a", 0.448, 0.8921, 0.5337], ["Co", "1a", 0.4566, 0.845, 0.0348], ["Co", "1a", 0.889, 0.3495, 0.5404], ["Co", "1a", 0.8864, 0.3914, 0.047], ["P", "1a", 0.1006, 0.1382, 0.3384], ["P", "1a", 0.1198, 0.5795, 0.8375], ["P", "1a", 0.2277, 0.6651, 0.2489], ["P", "1a", 0.234, 0.0764, 0.7446], ["P", "1a", 0.6412, 0.5381, 0.2429], ["P", "1a", 0.6393, 0.2026, 0.7389], ["P", "1a", 0.696, 0.0213, 0.3378], ["P", "1a", 0.7132, 0.7087, 0.8272], ["O", "1a", 0.0263, 0.1631, 0.6833], ["O", "1a", 0.0287, 0.5627, 0.2036], ["O", "1a", 0.0493, 0.176, 0.168], ["O", "1a", 0.0866, 0.2899, 0.4316], ["O", "1a", 0.0899, 0.5108, 0.6818], ["O", "1a", 0.0984, 0.449, 0.9514], ["O", "1a", 0.2218, 0.8093, 0.1343], ["O", "1a", 0.2479, 0.0135, 0.9062], ["O", "1a", 0.2644, 0.9293, 0.6486], ["O", "1a", 0.2681, 0.7304, 0.4108], ["O", "1a", 0.3155, 0.0544, 0.3933], ["O", "1a", 0.3315, 0.6768, 0.8963], ["O", "1a", 0.4039, 0.532, 0.2425], ["O", "1a", 0.4134, 0.2174, 0.7598], ["O", "1a", 0.5717, 0.7142, 0.6617], ["O", "1a", 0.5671, 0.0222, 0.1652], ["O", "1a", 0.643, 0.0331, 0.6599], ["O", "1a", 0.6391, 0.8721, 0.4216], ["O", "1a", 0.6634, 0.7082, 0.1704], ["O", "1a", 0.6793, 0.3494, 0.6483], ["O", "1a", 0.6741, 0.3913, 0.1458], ["O", "1a", 0.6819, 0.1961, 0.3968], ["O", "1a", 0.6948, 0.5387, 0.8933], ["O", "1a", 0.7021, 0.8607, 0.9277], ["O", "1a", 0.7812, 0.5321, 0.4074], ["O", "1a", 0.7983, 0.194, 0.9003], ["O", "1a", 0.9355, -0.008, 0.3474], ["O", "1a", 0.9539, 0.7302, 0.8278]], "relaxed_in": "r²SCAN+U (U = 2.3 eV on Co)", "starting_structure": "a calculated one from the Materials Project"}, "values": {"sites": {"Mg": {"Vzz_1e21_V_per_m2": 1.05, "asymmetry": 0.86, "isotope": "25Mg", "quadrupole_coupling_size_MHz": 5.07, "highest_NQR_line_MHz": 1.37}, "Co1": {"Vzz_1e21_V_per_m2": -13.1, "asymmetry": 0.43, "Vzz_axis": "at 84° to its shortest bond (to O)", "isotope": "59Co", "quadrupole_coupling_size_MHz": 133, "highest_NQR_line_MHz": 27.9}, "Co2": {"Vzz_1e21_V_per_m2": 13.5, "asymmetry": 0.32, "Vzz_axis": "towards a neighbouring O", "isotope": "59Co", "quadrupole_coupling_size_MHz": 137, "highest_NQR_line_MHz": 29.0}, "Co3": {"Vzz_1e21_V_per_m2": 20.4, "asymmetry": 0.23, "Vzz_axis": "at 49° to its shortest bond (to O)", "isotope": "59Co", "quadrupole_coupling_size_MHz": 207, "highest_NQR_line_MHz": 44.2}, "Co4": {"Vzz_1e21_V_per_m2": 17.7, "asymmetry": 0.15, "Vzz_axis": "at 16° to its shortest bond (to O)", "isotope": "59Co", "quadrupole_coupling_size_MHz": 179, "highest_NQR_line_MHz": 38.4}, "P1": {"Vzz_1e21_V_per_m2": 5.48, "asymmetry": 0.42}, "P2": {"Vzz_1e21_V_per_m2": 5.44, "asymmetry": 0.61}, "P3": {"Vzz_1e21_V_per_m2": 5.01, "asymmetry": 0.66}, "P4": {"Vzz_1e21_V_per_m2": 5.06, "asymmetry": 0.69}, "P5": {"Vzz_1e21_V_per_m2": 5.46, "asymmetry": 0.32}, "P6": {"Vzz_1e21_V_per_m2": 5.38, "asymmetry": 0.41}, "P7": {"Vzz_1e21_V_per_m2": 5.0, "asymmetry": 0.59}, "P8": {"Vzz_1e21_V_per_m2": 6.2, "asymmetry": 0.35}, "O1": {"Vzz_1e21_V_per_m2": 9.54, "asymmetry": 0.31, "isotope": "17O", "quadrupole_coupling_size_MHz": 5.9, "highest_NQR_line_MHz": 1.74}, "O2": {"Vzz_1e21_V_per_m2": 9.96, "asymmetry": 0.23, "isotope": "17O", "quadrupole_coupling_size_MHz": 6.17, "highest_NQR_line_MHz": 1.83}, "O3": {"Vzz_1e21_V_per_m2": 8.61, "asymmetry": 0.57, "isotope": "17O", "quadrupole_coupling_size_MHz": 5.33, "highest_NQR_line_MHz": 1.51}, "O4": {"Vzz_1e21_V_per_m2": 9.41, "asymmetry": 0.37, "isotope": "17O", "quadrupole_coupling_size_MHz": 5.83, "highest_NQR_line_MHz": 1.71}, "O5": {"Vzz_1e21_V_per_m2": 9.22, "asymmetry": 0.76, "isotope": "17O", "quadrupole_coupling_size_MHz": 5.71, "highest_NQR_line_MHz": 1.57}, "O6": {"Vzz_1e21_V_per_m2": 9.71, "asymmetry": 0.31, "isotope": "17O", "quadrupole_coupling_size_MHz": 6.01, "highest_NQR_line_MHz": 1.77}, "O7": {"Vzz_1e21_V_per_m2": 9.12, "asymmetry": 0.81, "isotope": "17O", "quadrupole_coupling_size_MHz": 5.65, "highest_NQR_line_MHz": 1.54}, "O8": {"Vzz_1e21_V_per_m2": 9.05, "asymmetry": 0.96, "isotope": "17O", "quadrupole_coupling_size_MHz": 5.6, "highest_NQR_line_MHz": 1.49}, "O9": {"Vzz_1e21_V_per_m2": 11.6, "asymmetry": 0.48, "isotope": "17O", "quadrupole_coupling_size_MHz": 7.21, "highest_NQR_line_MHz": 2.08}, "O10": {"Vzz_1e21_V_per_m2": 11.9, "asymmetry": 0.58, "isotope": "17O", "quadrupole_coupling_size_MHz": 7.37, "highest_NQR_line_MHz": 2.09}, "O11": {"Vzz_1e21_V_per_m2": 12.2, "asymmetry": 0.46, "isotope": "17O", "quadrupole_coupling_size_MHz": 7.58, "highest_NQR_line_MHz": 2.19}, "O12": {"Vzz_1e21_V_per_m2": 10.5, "asymmetry": 0.49, "isotope": "17O", "quadrupole_coupling_size_MHz": 6.53, "highest_NQR_line_MHz": 1.88}, "O13": {"Vzz_1e21_V_per_m2": 14.1, "asymmetry": 0.33, "isotope": "17O", "quadrupole_coupling_size_MHz": 8.72, "highest_NQR_line_MHz": 2.56}, "O14": {"Vzz_1e21_V_per_m2": 13.7, "asymmetry": 0.35, "isotope": "17O", "quadrupole_coupling_size_MHz": 8.5, "highest_NQR_line_MHz": 2.49}, "O15": {"Vzz_1e21_V_per_m2": 12.0, "asymmetry": 0.63, "isotope": "17O", "quadrupole_coupling_size_MHz": 7.4, "highest_NQR_line_MHz": 2.08}, "O16": {"Vzz_1e21_V_per_m2": 9.7, "asymmetry": 0.53, "isotope": "17O", "quadrupole_coupling_size_MHz": 6.01, "highest_NQR_line_MHz": 1.72}, "O17": {"Vzz_1e21_V_per_m2": 12.2, "asymmetry": 0.48, "isotope": "17O", "quadrupole_coupling_size_MHz": 7.52, "highest_NQR_line_MHz": 2.17}, "O18": {"Vzz_1e21_V_per_m2": 11.3, "asymmetry": 0.69, "isotope": "17O", "quadrupole_coupling_size_MHz": 7.0, "highest_NQR_line_MHz": 1.95}, "O19": {"Vzz_1e21_V_per_m2": 10.8, "asymmetry": 0.69, "isotope": "17O", "quadrupole_coupling_size_MHz": 6.69, "highest_NQR_line_MHz": 1.86}, "O20": {"Vzz_1e21_V_per_m2": 9.46, "asymmetry": 0.57, "isotope": "17O", "quadrupole_coupling_size_MHz": 5.85, "highest_NQR_line_MHz": 1.66}, "O21": {"Vzz_1e21_V_per_m2": 9.54, "asymmetry": 0.48, "isotope": "17O", "quadrupole_coupling_size_MHz": 5.9, "highest_NQR_line_MHz": 1.7}, "O22": {"Vzz_1e21_V_per_m2": 9.22, "asymmetry": 0.48, "isotope": "17O", "quadrupole_coupling_size_MHz": 5.71, "highest_NQR_line_MHz": 1.64}, "O23": {"Vzz_1e21_V_per_m2": 9.72, "asymmetry": 0.26, "isotope": "17O", "quadrupole_coupling_size_MHz": 6.02, "highest_NQR_line_MHz": 1.78}, "O24": {"Vzz_1e21_V_per_m2": 8.38, "asymmetry": 0.93, "isotope": "17O", "quadrupole_coupling_size_MHz": 5.19, "highest_NQR_line_MHz": 1.39}, "O25": {"Vzz_1e21_V_per_m2": 9.21, "asymmetry": 0.27, "isotope": "17O", "quadrupole_coupling_size_MHz": 5.7, "highest_NQR_line_MHz": 1.69}, "O26": {"Vzz_1e21_V_per_m2": 8.91, "asymmetry": 0.68, "isotope": "17O", "quadrupole_coupling_size_MHz": 5.51, "highest_NQR_line_MHz": 1.54}, "O27": {"Vzz_1e21_V_per_m2": 13.0, "asymmetry": 0.46, "isotope": "17O", "quadrupole_coupling_size_MHz": 8.08, "highest_NQR_line_MHz": 2.33}, "O28": {"Vzz_1e21_V_per_m2": 12.1, "asymmetry": 0.65, "isotope": "17O", "quadrupole_coupling_size_MHz": 7.51, "highest_NQR_line_MHz": 2.11}}}, "ground_state": {"method": "r²SCAN+U", "program": "dft", "energy_above_hull_meV_per_atom": 106, "magnetic_order": "ferrimagnetic", "kind_of_order_is_decided_in_this_method": false}, "notes_on_the_results": {"notes": ["By Löwdin's projections, Co2's d orbitals hold 6.84 electrons, and dxy + dx²−y² − (dxz + dyz)/2 − dz² is +0.69, with z along the axis of Vzz; Co3's d orbitals hold 6.77 electrons, and dxy + dx²−y² − (dxz + dyz)/2 − dz² is +0.69, with z along the axis of Vzz; Co4's d orbitals hold 6.79 electrons, and dxy + dx²−y² − (dxz + dyz)/2 − dz² is +0.69, with z along the axis of Vzz. These counts move charge from anions to cations, so they compare only between sites with like neighbours, and to about 0.03 electron. A positive imbalance makes Vzz more positive, but uneven p orbitals, which aren't counted, often outweigh it.", "Where the asymmetry is near 1, Vzz's sign and axis say little.", "The remaining notes are on the crystal's structure and ground state.", "The magnetic order is undecided, since the lowest states are too close to rank with confidence.", "The electrons with a U may settle in several states, and this is the lowest that a search found in this cell."]}, "run_times": {"this_property": ["r²SCAN+U single point with electric field gradients, 2 runs (41 atoms, spin-polarised): 4.3 min (120 k-points) and 17 min (240 k-points) on 16 vCPUs (AMD EPYC).", "r²SCAN+U single point (41 atoms, 224 k-points, spin-polarised): 21 min on 16 vCPUs (AMD EPYC).", "Together these used 11 vCPU-hours."]}}